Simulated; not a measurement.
{"series": "Core levels of the products of the adsorption of Hf(NMe2)4 on monoclinic HfO₂(001)", "what_changes": "how the surface is ended", "about": "These values are gathered from the members' own records, and the series may have further members that aren't given here. A pair of members is compared in the methods that have both. The methods disagree on it if two put it in opposite orders, each by more than any stated margin, and it's otherwise too close to tell if one is within that margin. Signs are counted likewise. A percentage is null where the mean size is within the margin. Agreement between methods doesn't show that they're right.", "quantities": [{"quantity": "Hf 4f7/2 binding energy from the clean face's vacuum level, in eV", "methods_and_checks": ["Plane-wave PAW DFT in VASP 6.6.1, as the difference of total energies with and without a core hole, corrected on a surface for the hole's periodic images. Each functional takes the same structure, which r²SCAN+rVV10 in our DFT code relaxed, mostly from a learned potential's proposal. Each element's binding energies are tied to one measured line, so the functionals' agreement on their size shows little, and it's their changes between members that test them. The runs have a frozen core, and on our test molecules r²SCAN's 2p shifts of Al, Si, P and S were on average 6 to 7% larger than all-electron PySCF's, by up to 0.6 eV, and some metals' were off by as large a share or more. A small shift whose initial- and final-state parts nearly cancel can be off by a larger one. A member with unlike atoms of an element gives the sort that its note names. Unless the quantity names an element, that atom can be of another element from one member to the next, as the one that binds comes first. Outside metals each face has its own zero, its vacuum level, so a change of binding energy between faces includes that of their potentials, and spectra wouldn't show it as it stands. Members can differ in their site and coverage, and their own records have the known errors."], "members": [{"member": "aminated monoclinic HfO₂(001), with 3.8 bridging NH₂ and 3.8 bridging OH per nm²", "note": "4f7/2 of Hf in C8H25HfN4, bonded to 4 N, and to O and N of the surface; its sort is unchecked against measurements", "r²SCAN": 20.01, "HSE06": 20.0, "PBEsol": 19.65}, {"member": "hydroxylated monoclinic HfO₂(001), with 7.6 bridging OH per nm²", "note": "4f7/2 of Hf in C8H25HfN4, bonded to 4 N, and to 2 O of the surface; its sort is unchecked against measurements", "r²SCAN": 21.1, "HSE06": 21.13, "PBEsol": 20.72}], "agreement": {"margin": 0.1, "all methods": {"on_each_member's_sign": {"agree": 2, "disagree": 0}, "on_each_pair's_order": {"agree": 1, "disagree": 0}}, "HSE06 against r²SCAN": {"on_each_member's_sign": {"agree": 2, "disagree": 0}, "on_each_pair's_order": {"agree": 1, "disagree": 0}, "mean_difference": 0.01, "mean_absolute_difference_as_percent_of_the_mean_size": 0.1, "mean_absolute_difference_in_changes_between_members_as_percent_of_their_mean_size": 3.7}, "PBEsol against r²SCAN": {"on_each_member's_sign": {"agree": 2, "disagree": 0}, "on_each_pair's_order": {"agree": 1, "disagree": 0}, "mean_difference": -0.37, "mean_absolute_difference_as_percent_of_the_mean_size": 1.8, "mean_absolute_difference_in_changes_between_members_as_percent_of_their_mean_size": 1.8}}}, {"quantity": "shift from free Hf(NMe2)4's Hf bonded to 4 N, in eV", "methods_and_checks": ["Plane-wave PAW DFT in VASP 6.6.1, as the difference of total energies with and without a core hole, corrected on a surface for the hole's periodic images. Each functional takes the same structure, which r²SCAN+rVV10 in our DFT code relaxed, mostly from a learned potential's proposal. Each element's binding energies are tied to one measured line, so the functionals' agreement on their size shows little, and it's their changes between members that test them. The runs have a frozen core, and on our test molecules r²SCAN's 2p shifts of Al, Si, P and S were on average 6 to 7% larger than all-electron PySCF's, by up to 0.6 eV, and some metals' were off by as large a share or more. A small shift whose initial- and final-state parts nearly cancel can be off by a larger one. A member with unlike atoms of an element gives the sort that its note names. Unless the quantity names an element, that atom can be of another element from one member to the next, as the one that binds comes first. Outside metals each face has its own zero, its vacuum level, so a change of binding energy between faces includes that of their potentials, and spectra wouldn't show it as it stands. Members can differ in their site and coverage, and their own records have the known errors."], "members": [{"member": "aminated monoclinic HfO₂(001), with 3.8 bridging NH₂ and 3.8 bridging OH per nm²", "note": "4f7/2 of Hf in C8H25HfN4, bonded to 4 N, and to O and N of the surface; counted from free Hf(NMe2)4's Hf bonded to 4 N; its sort is unchecked against measurements", "r²SCAN": -0.18, "HSE06": -0.19, "PBEsol": -0.27}, {"member": "hydroxylated monoclinic HfO₂(001), with 7.6 bridging OH per nm²", "note": "4f7/2 of Hf in C8H25HfN4, bonded to 4 N, and to 2 O of the surface; counted from free Hf(NMe2)4's Hf bonded to 4 N; its sort is unchecked against measurements", "r²SCAN": 0.9, "HSE06": 0.94, "PBEsol": 0.8}], "agreement": {"margin": 0.1, "all methods": {"on_each_member's_sign": {"agree": 2, "disagree": 0}, "on_each_pair's_order": {"agree": 1, "disagree": 0}}, "HSE06 against r²SCAN": {"on_each_member's_sign": {"agree": 2, "disagree": 0}, "on_each_pair's_order": {"agree": 1, "disagree": 0}, "mean_difference": 0.015, "mean_absolute_difference_as_percent_of_the_mean_size": 4.6, "mean_absolute_difference_in_changes_between_members_as_percent_of_their_mean_size": 4.6}, "PBEsol against r²SCAN": {"on_each_member's_sign": {"agree": 2, "disagree": 0}, "on_each_pair's_order": {"agree": 1, "disagree": 0}, "mean_difference": -0.095, "mean_absolute_difference_as_percent_of_the_mean_size": 17.6, "mean_absolute_difference_in_changes_between_members_as_percent_of_their_mean_size": 0.9}}}, {"quantity": "N 1s binding energy from the clean face's vacuum level, in eV", "methods_and_checks": ["Plane-wave PAW DFT in VASP 6.6.1, as the difference of total energies with and without a core hole, corrected on a surface for the hole's periodic images. Each functional takes the same structure, which r²SCAN+rVV10 in our DFT code relaxed, mostly from a learned potential's proposal. Each element's binding energies are tied to one measured line, so the functionals' agreement on their size shows little, and it's their changes between members that test them. The runs have a frozen core, and on our test molecules r²SCAN's 2p shifts of Al, Si, P and S were on average 6 to 7% larger than all-electron PySCF's, by up to 0.6 eV, and some metals' were off by as large a share or more. A small shift whose initial- and final-state parts nearly cancel can be off by a larger one. A member with unlike atoms of an element gives the sort that its note names. Unless the quantity names an element, that atom can be of another element from one member to the next, as the one that binds comes first. Outside metals each face has its own zero, its vacuum level, so a change of binding energy between faces includes that of their potentials, and spectra wouldn't show it as it stands. Members can differ in their site and coverage, and their own records have the known errors."], "members": [{"member": "aminated monoclinic HfO₂(001), with 3.8 bridging NH₂ and 3.8 bridging OH per nm²", "note": "1s of N in C8H25HfN4, bonded to 2 C and Hf; its sort is unchecked against measurements", "r²SCAN": 402.06, "HSE06": 402.1, "PBEsol": 402.2}, {"member": "hydroxylated monoclinic HfO₂(001), with 7.6 bridging OH per nm²", "note": "1s of N in C8H25HfN4, bonded to 2 C and Hf, and to Hf of the surface; its sort is unchecked against measurements", "r²SCAN": 402.88, "HSE06": 402.99, "PBEsol": 403.01}], "agreement": {"margin": 0.1, "all methods": {"on_each_member's_sign": {"agree": 2, "disagree": 0}, "on_each_pair's_order": {"agree": 1, "disagree": 0}}, "HSE06 against r²SCAN": {"on_each_member's_sign": {"agree": 2, "disagree": 0}, "on_each_pair's_order": {"agree": 1, "disagree": 0}, "mean_difference": 0.075, "mean_absolute_difference_as_percent_of_the_mean_size": 0.0, "mean_absolute_difference_in_changes_between_members_as_percent_of_their_mean_size": 8.5}, "PBEsol against r²SCAN": {"on_each_member's_sign": {"agree": 2, "disagree": 0}, "on_each_pair's_order": {"agree": 1, "disagree": 0}, "mean_difference": 0.135, "mean_absolute_difference_as_percent_of_the_mean_size": 0.0, "mean_absolute_difference_in_changes_between_members_as_percent_of_their_mean_size": 1.2}}}, {"quantity": "shift from free Hf(NMe2)4's N bonded to 2 C and Hf, in eV", "methods_and_checks": ["Plane-wave PAW DFT in VASP 6.6.1, as the difference of total energies with and without a core hole, corrected on a surface for the hole's periodic images. Each functional takes the same structure, which r²SCAN+rVV10 in our DFT code relaxed, mostly from a learned potential's proposal. Each element's binding energies are tied to one measured line, so the functionals' agreement on their size shows little, and it's their changes between members that test them. The runs have a frozen core, and on our test molecules r²SCAN's 2p shifts of Al, Si, P and S were on average 6 to 7% larger than all-electron PySCF's, by up to 0.6 eV, and some metals' were off by as large a share or more. A small shift whose initial- and final-state parts nearly cancel can be off by a larger one. A member with unlike atoms of an element gives the sort that its note names. Unless the quantity names an element, that atom can be of another element from one member to the next, as the one that binds comes first. Outside metals each face has its own zero, its vacuum level, so a change of binding energy between faces includes that of their potentials, and spectra wouldn't show it as it stands. Members can differ in their site and coverage, and their own records have the known errors."], "members": [{"member": "aminated monoclinic HfO₂(001), with 3.8 bridging NH₂ and 3.8 bridging OH per nm²", "note": "1s of N in C8H25HfN4, bonded to 2 C and Hf; counted from free Hf(NMe2)4's N bonded to 2 C and Hf; its sort is unchecked against measurements", "r²SCAN": -0.9, "HSE06": -0.91, "PBEsol": -0.93}, {"member": "hydroxylated monoclinic HfO₂(001), with 7.6 bridging OH per nm²", "note": "1s of N in C8H25HfN4, bonded to 2 C and Hf, and to Hf of the surface; counted from free Hf(NMe2)4's N bonded to 2 C and Hf; its sort is unchecked against measurements", "r²SCAN": -0.08, "HSE06": -0.01, "PBEsol": -0.12}], "agreement": {"margin": 0.1, "all methods": {"on_each_member's_sign": {"agree": 1, "disagree": 0, "too_close_to_tell": 1}, "on_each_pair's_order": {"agree": 1, "disagree": 0}}, "HSE06 against r²SCAN": {"on_each_member's_sign": {"agree": 1, "disagree": 0, "too_close_to_tell": 1}, "on_each_pair's_order": {"agree": 1, "disagree": 0}, "mean_difference": 0.03, "mean_absolute_difference_as_percent_of_the_mean_size": 8.2, "mean_absolute_difference_in_changes_between_members_as_percent_of_their_mean_size": 9.8}, "PBEsol against r²SCAN": {"on_each_member's_sign": {"agree": 1, "disagree": 0, "too_close_to_tell": 1}, "on_each_pair's_order": {"agree": 1, "disagree": 0}, "mean_difference": -0.035, "mean_absolute_difference_as_percent_of_the_mean_size": 7.1, "mean_absolute_difference_in_changes_between_members_as_percent_of_their_mean_size": 1.2}}}, {"quantity": "C 1s binding energy from the clean face's vacuum level, in eV", "methods_and_checks": ["Plane-wave PAW DFT in VASP 6.6.1, as the difference of total energies with and without a core hole, corrected on a surface for the hole's periodic images. Each functional takes the same structure, which r²SCAN+rVV10 in our DFT code relaxed, mostly from a learned potential's proposal. Each element's binding energies are tied to one measured line, so the functionals' agreement on their size shows little, and it's their changes between members that test them. The runs have a frozen core, and on our test molecules r²SCAN's 2p shifts of Al, Si, P and S were on average 6 to 7% larger than all-electron PySCF's, by up to 0.6 eV, and some metals' were off by as large a share or more. A small shift whose initial- and final-state parts nearly cancel can be off by a larger one. A member with unlike atoms of an element gives the sort that its note names. Unless the quantity names an element, that atom can be of another element from one member to the next, as the one that binds comes first. Outside metals each face has its own zero, its vacuum level, so a change of binding energy between faces includes that of their potentials, and spectra wouldn't show it as it stands. Members can differ in their site and coverage, and their own records have the known errors."], "members": [{"member": "aminated monoclinic HfO₂(001), with 3.8 bridging NH₂ and 3.8 bridging OH per nm²", "note": "1s of C in C8H25HfN4, bonded to 3 H and N; its sort is unchecked against measurements", "r²SCAN": 289.6, "HSE06": 289.62, "PBEsol": 289.54}, {"member": "hydroxylated monoclinic HfO₂(001), with 7.6 bridging OH per nm²", "note": "1s of C in C8H25HfN4, bonded to 3 H and N; the mean of 2 at 290.01 and 6 at 291.04 in r²SCAN; its sort is unchecked against measurements", "r²SCAN": 290.78, "HSE06": 290.83, "PBEsol": 290.71}], "agreement": {"margin": 0.1, "all methods": {"on_each_member's_sign": {"agree": 2, "disagree": 0}, "on_each_pair's_order": {"agree": 1, "disagree": 0}}, "HSE06 against r²SCAN": {"on_each_member's_sign": {"agree": 2, "disagree": 0}, "on_each_pair's_order": {"agree": 1, "disagree": 0}, "mean_difference": 0.035, "mean_absolute_difference_as_percent_of_the_mean_size": 0.0, "mean_absolute_difference_in_changes_between_members_as_percent_of_their_mean_size": 2.5}, "PBEsol against r²SCAN": {"on_each_member's_sign": {"agree": 2, "disagree": 0}, "on_each_pair's_order": {"agree": 1, "disagree": 0}, "mean_difference": -0.065, "mean_absolute_difference_as_percent_of_the_mean_size": 0.0, "mean_absolute_difference_in_changes_between_members_as_percent_of_their_mean_size": 0.8}}}, {"quantity": "shift from free Hf(NMe2)4's C bonded to 3 H and N, in eV", "methods_and_checks": ["Plane-wave PAW DFT in VASP 6.6.1, as the difference of total energies with and without a core hole, corrected on a surface for the hole's periodic images. Each functional takes the same structure, which r²SCAN+rVV10 in our DFT code relaxed, mostly from a learned potential's proposal. Each element's binding energies are tied to one measured line, so the functionals' agreement on their size shows little, and it's their changes between members that test them. The runs have a frozen core, and on our test molecules r²SCAN's 2p shifts of Al, Si, P and S were on average 6 to 7% larger than all-electron PySCF's, by up to 0.6 eV, and some metals' were off by as large a share or more. A small shift whose initial- and final-state parts nearly cancel can be off by a larger one. A member with unlike atoms of an element gives the sort that its note names. Unless the quantity names an element, that atom can be of another element from one member to the next, as the one that binds comes first. Outside metals each face has its own zero, its vacuum level, so a change of binding energy between faces includes that of their potentials, and spectra wouldn't show it as it stands. Members can differ in their site and coverage, and their own records have the known errors."], "members": [{"member": "aminated monoclinic HfO₂(001), with 3.8 bridging NH₂ and 3.8 bridging OH per nm²", "note": "1s of C in C8H25HfN4, bonded to 3 H and N; counted from free Hf(NMe2)4's C bonded to 3 H and N (the mean of 8 such atoms, at 290.92 eV in r²SCAN, which lie from 290.85 to 290.98); its sort is unchecked against measurements", "r²SCAN": -1.32, "HSE06": -1.32, "PBEsol": -1.35}, {"member": "hydroxylated monoclinic HfO₂(001), with 7.6 bridging OH per nm²", "note": "1s of C in C8H25HfN4, bonded to 3 H and N; the mean of 2 at -0.91 and 6 at 0.12 in r²SCAN; counted from free Hf(NMe2)4's C bonded to 3 H and N (the mean of 8 such atoms, at 290.92 eV in r²SCAN, which lie from 290.85 to 290.98); its sort is unchecked against measurements", "r²SCAN": -0.14, "HSE06": -0.11, "PBEsol": -0.18}], "agreement": {"margin": 0.1, "all methods": {"on_each_member's_sign": {"agree": 2, "disagree": 0}, "on_each_pair's_order": {"agree": 1, "disagree": 0}}, "HSE06 against r²SCAN": {"on_each_member's_sign": {"agree": 2, "disagree": 0}, "on_each_pair's_order": {"agree": 1, "disagree": 0}, "mean_difference": 0.015, "mean_absolute_difference_as_percent_of_the_mean_size": 2.1, "mean_absolute_difference_in_changes_between_members_as_percent_of_their_mean_size": 2.5}, "PBEsol against r²SCAN": {"on_each_member's_sign": {"agree": 2, "disagree": 0}, "on_each_pair's_order": {"agree": 1, "disagree": 0}, "mean_difference": -0.035, "mean_absolute_difference_as_percent_of_the_mean_size": 4.8, "mean_absolute_difference_in_changes_between_members_as_percent_of_their_mean_size": 0.8}}}, {"quantity": "shift from the substrate's own line, of a surface atom that the species has changed, in eV", "methods_and_checks": ["Plane-wave PAW DFT in VASP 6.6.1, as the difference of total energies with and without a core hole, corrected on a surface for the hole's periodic images. Each functional takes the same structure, which r²SCAN+rVV10 in our DFT code relaxed, mostly from a learned potential's proposal. Each element's binding energies are tied to one measured line, so the functionals' agreement on their size shows little, and it's their changes between members that test them. The runs have a frozen core, and on our test molecules r²SCAN's 2p shifts of Al, Si, P and S were on average 6 to 7% larger than all-electron PySCF's, by up to 0.6 eV, and some metals' were off by as large a share or more. A small shift whose initial- and final-state parts nearly cancel can be off by a larger one. A member with unlike atoms of an element gives the sort that its note names. Unless the quantity names an element, that atom can be of another element from one member to the next, as the one that binds comes first. Outside metals each face has its own zero, its vacuum level, so a change of binding energy between faces includes that of their potentials, and spectra wouldn't show it as it stands. Members can differ in their site and coverage, and their own records have the known errors."], "members": [{"member": "aminated monoclinic HfO₂(001), with 3.8 bridging NH₂ and 3.8 bridging OH per nm²", "note": "1s of surface O bonded to 2 Hf, and to Hf of the species; its sort is unchecked against measurements", "r²SCAN": -0.48, "HSE06": -0.48, "PBEsol": -0.49}, {"member": "hydroxylated monoclinic HfO₂(001), with 7.6 bridging OH per nm²", "note": "4f7/2 of surface Hf bonded to 6 O, and to N of the species; its sort is unchecked against measurements", "r²SCAN": 0.05, "HSE06": 0.08, "PBEsol": 0.03}], "agreement": {"margin": 0.1, "all methods": {"on_each_member's_sign": {"agree": 1, "disagree": 0, "too_close_to_tell": 1}, "on_each_pair's_order": {"agree": 1, "disagree": 0}}, "HSE06 against r²SCAN": {"on_each_member's_sign": {"agree": 1, "disagree": 0, "too_close_to_tell": 1}, "on_each_pair's_order": {"agree": 1, "disagree": 0}, "mean_difference": 0.015, "mean_absolute_difference_as_percent_of_the_mean_size": 5.7, "mean_absolute_difference_in_changes_between_members_as_percent_of_their_mean_size": 5.7}, "PBEsol against r²SCAN": {"on_each_member's_sign": {"agree": 1, "disagree": 0, "too_close_to_tell": 1}, "on_each_pair's_order": {"agree": 1, "disagree": 0}, "mean_difference": -0.015, "mean_absolute_difference_as_percent_of_the_mean_size": 5.7, "mean_absolute_difference_in_changes_between_members_as_percent_of_their_mean_size": 1.9}}}]}